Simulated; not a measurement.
{"film": "amorphous In–Ga–Zn oxide (In:Ga:Zn = 2:3:1)", "defect": "one H in an oxygen vacancy", "method": "Plane-wave PAW DFT in VASP 6.6.1, with the potentials In_d, Ga_d_GW, Zn, O and H, at 450 eV, in a periodic amorphous cell of about 72 metal atoms, made self-consistent at the one k-point (¼, ¼, ¼). Each run begins with a rough one in PBEsol, which in a charged cell gives a BRMIX warning, as it starts from neutral atoms. Every run is a single point at a structure that r²SCAN relaxed in our DFT code, in a cell that a learned potential had quenched. A defect's structure is a minimum from a search about one site. It needn't be the lowest there, nor its charge the stable one. The cell has one defect for about 100 O, and a uniform background cancels any charge. Its O are matched to the perfect film's by the least movement, which also names any vacant site, and a distance from the defect is from the nearest of that site and its H. r²SCAN and LAK are meta-GGAs, and HSE06 is a screened hybrid. A quadrupole coupling, as NMR sees it, is C_Q = eQV_zz/h, where V_zz is the largest principal value in size of the electric field gradient at the nucleus, with the atoms at rest and no spin. η is that tensor's asymmetry, from 0 to 1, and near 1 the sign of C_Q means little. Q is 2.85783 for ²H, −25.58 for ¹⁷O, 772 for ¹¹⁵In, 107 for ⁷¹Ga and 122 for ⁶⁷Zn, in mb (Pyykkö, Mol. Phys. 116, 1328, 2018), the last good to 8%. The cores are frozen, so their polarisation is left out. The atoms described are any H, any hydroxyl's O, the nearest metal to any H on metal and, where electrons are trapped, the nearby metal or pair of metals whose spheres gain most s electrons in r²SCAN. Beside an H, those must also match the metals that hold the electrons in our DFT code. If that leaves no O or no metal, the most changed one is added, which is that within 4 Å whose 1s level the defect moves most, up or down. In, Ga and Zn count as bonded to O within 2.65, 2.35 and 2.5 Å, and to H within 2.45, 2.2 and 2.25, and H to O within 1.3.", "film's_making": "The film is modelled by 8 cubic, periodic and stoichiometric cells of 174 atoms, with no surface and no hydrogen of their own. A learned potential cooled each from a melt, at 10 K/ps from 1,900 to 700 K, at no pressure. r²SCAN relaxed the cells to zero pressure, though a cube keeps a shear stress of about 1 GPa, and aged them: it put a vacancy (neutral, and +2) or a proton at each O, or a hydride beside each metal atom, relaxed, undid that and relaxed again, and kept any form that was over 0.04 eV lower with no O–O or metal–metal bond. A wider search can still find lower ones. A sputtered or ALD film isn't made so, and its structure may differ.", "known_errors": "Against PySCF's r²SCAN with all electrons in 11 small molecules, the gradients at In, Ga and Zn were on average 10 to 12% too small with the usual potentials, and 2 to 4% with semicore ones, which free the next s and p shells. With either they were about 4% too small at O, and 3% too large at H. In four cells of amorphous InGaZnO₄, semicore potentials raised In's by 10%, Ga's by 9% and Zn's by 4%. No value here is corrected for that. In five defects' cells with the usual potentials, a cutoff of 600 eV or four k-points moved an element's in r²SCAN by under 1% on average. No larger cell was tried, and no second code has repeated a film.", "lab_check": "Against seven measured couplings of Zn, Ga and O in crystalline oxides and hydroxides, r²SCAN's median miss was 20%, which misses our bar of 15%, LAK's 20% and HSE06's 18%. r²SCAN's were 20 to 26% too small at three Ga, 43% at the one Zn, and up to 17% too large at three O. With semicore potentials, which we tried afterwards, its median miss was 18%. We found none at In or H, or in a film.", "series": "Quadrupole couplings: single H atoms in oxygen vacancies in amorphous In–Ga–Zn oxide (In:Ga:Zn = 2:3:1)", "cell": {"name": "cell 8, site 117", "atoms_with_no_defect": "In24 Ga36 Zn12 O102", "side_Å": 12.92, "film's_density_g/cm³": 5.81}, "charge": "−1", "hydrogen_is": "H on metal", "metals_about_the_vacant_site_in_the_perfect_film": "In2Ga2", "atoms_within_4_Å_of_the_defect_or_described_below,_by_their_numbers_in_this_cell,_xyz_in_Å": "the vacant site: -0.02 0.60 -2.84; H 173: 0.00 0.00 0.00; Zn 69: -0.49 -0.05 -3.32; Ga 36: -1.01 1.14 0.61; In 14: 1.81 -0.04 1.00; In 23: -1.60 2.11 -2.56; O 92: 1.15 0.50 -4.89; O 116: 0.06 -1.74 -2.50; In 18: 1.26 2.37 -3.82; O 161: 1.48 -1.86 -0.29; Ga 57: 1.72 -1.17 -1.97; O 80: -1.78 -0.05 2.00; O 96: 0.07 1.90 1.91; O 79: -0.84 2.53 -0.67; O 141: 2.51 0.45 -1.63; In 6: -0.42 -2.78 -0.51; O 117: -1.40 -1.20 -4.59; O 138: -2.80 1.03 -0.03; O 155: 2.20 2.03 0.61; O 171: 0.96 -1.23 2.63; O 144: -0.55 3.49 -3.79; Ga 29: -0.86 -1.47 2.66; O 105: -3.27 0.50 -3.00; O 72: -2.36 -2.19 -1.03; O 114: 1.96 3.25 -2.06; Zn 62: -0.31 -0.16 -6.18; O 159: -1.02 -2.96 1.56; Ga 46: -3.07 0.06 -4.85; Ga 30: -0.69 -2.86 -4.06; In 12: 0.56 3.79 0.02; O 121: 3.61 -1.11 1.02; O 115: 3.09 -1.78 -3.01; Ga 35: 3.07 2.22 -0.99; In 11: -3.72 -0.54 -1.13; Ga 53: 2.89 0.16 -5.47", "about_this_form": ["A wider search in r²SCAN has since found a lower form at this site and charge.", "Its H is bonded as at charge +1, and metals nearby trap the two further electrons. Except in Ga-rich films with no In, such forms nearly always lie over their site's form at +1 in HSE06, even with the Fermi level at the conduction edge."], "nuclei": [{"nucleus": "²H of atom 173", "is": "an H on metal", "neighbours_(and_how_many_O_each_metal_has)": "Ga at 1.63 Å (4 O), In at 2.06 Å (5 O); nearest O at 2.39 and 2.68 Å", "C_Q_MHz": {"r²SCAN": 0.058, "LAK": 0.06, "HSE06": 0.058}, "η": {"r²SCAN": 0.4, "LAK": 0.4, "HSE06": 0.41}}, {"nucleus": "¹⁷O of atom 92", "is": "the most changed O within 4 Å", "neighbours_(and_how_many_O_each_metal_has)": "Ga at 1.87 Å (4 O), Zn at 2.06 Å (5 O), In at 2.15 Å (4 O), Zn at 2.34 Å (3 O)", "from_the_defect_Å": 2.36, "in_the_perfect_film": "Ga at 1.82 Å (4 O), Zn at 1.94 Å (4 O), In at 2.08 Å (5 O)", "moved_from_there_Å": 0.44, "in_the_perfect_film_in_r²SCAN": {"C_Q_MHz": 5.46, "η": 0.19}, "C_Q_MHz": {"r²SCAN": 3.69, "LAK": 3.33, "HSE06": 3.92}, "η": {"r²SCAN": 0.58, "LAK": 0.63, "HSE06": 0.55}}, {"nucleus": "⁷¹Ga of atom 36", "is": "the nearest metal to an H on metal", "neighbours": "O at 1.86, 1.90, 1.91 and 1.99 Å; H at 1.63 Å; nearest metal Ga at 3.00 Å", "from_the_defect_Å": 1.63, "in_the_perfect_film": "O at 1.86, 1.91, 1.92, 1.95 and 1.95 Å; nearest metal In at 3.02 Å", "moved_from_there_Å": 0.28, "in_the_perfect_film_in_r²SCAN": {"C_Q_MHz": 17.0, "η": 0.27}, "C_Q_MHz": {"r²SCAN": 10.7, "LAK": 10.8, "HSE06": 11.4}, "η": {"r²SCAN": 0.84, "LAK": 0.86, "HSE06": 0.82}}, {"nucleus": "⁶⁷Zn of atom 69", "is": "a metal with a share of the trapped electrons", "neighbours": "O at 1.95, 1.96 and 2.34 Å; nearest metal In at 2.53 Å", "from_the_defect_Å": 0.93, "in_the_perfect_film": "O at 1.92, 2.03, 2.03, 2.06 and 2.27 Å; nearest metal Ga at 2.71 Å", "moved_from_there_Å": 1.3, "s_electrons_gained_in_r²SCAN": 0.14, "in_the_perfect_film_in_r²SCAN": {"C_Q_MHz": -9.5, "η": 0.97}, "C_Q_MHz": {"r²SCAN": -31.6, "LAK": -32.8, "HSE06": -33.1}, "η": {"r²SCAN": 0.97, "LAK": 0.95, "HSE06": 0.95}}, {"nucleus": "¹¹⁵In of atom 23", "is": "a metal with a share of the trapped electrons", "neighbours": "O at 2.08, 2.12, 2.12 and 2.36 Å; nearest metal Zn at 2.53 Å", "from_the_defect_Å": 2.2, "in_the_perfect_film": "O at 2.04, 2.08, 2.13, 2.19, 2.25 and 2.44 Å; nearest metal Zn at 3.01 Å", "moved_from_there_Å": 0.11, "s_electrons_gained_in_r²SCAN": 0.12, "in_the_perfect_film_in_r²SCAN": {"C_Q_MHz": -130, "η": 0.53}, "C_Q_MHz": {"r²SCAN": -268, "LAK": -278, "HSE06": -285}, "η": {"r²SCAN": 0.33, "LAK": 0.32, "HSE06": 0.31}}], "other_atoms_within_4_Å": {"columns": "the atom (and its neighbours), its distance from the defect in Å, C_Q in MHz in the perfect film in r²SCAN, the same here in r²SCAN, LAK and HSE06, and η here in r²SCAN", "rows": ["In 14 (5 O and 1 H, was 7 O) 2.06 145 146 145 154 0.81", "O 116 (InGa2Zn) 2.37 4.19 -3.98 -3.83 -4.09 0.54", "In 18 (4 O, was 5 O) 2.39 -182 -125 -124 -134 0.86", "O 161 (In3Ga, was In2Ga2) 2.39 2.38 -1.91 -1.85 -1.94 0.79", "Ga 57 (4 O, was 5 O) 2.63 22.2 21.3 21.4 22.0 0.53", "O 80 (Ga3) 2.68 5.41 4.38 4.09 4.57 0.94", "O 96 (Ga2, was In2Ga2) 2.70 -4.15 -4.17 -3.94 -4.32 0.77", "O 79 (In2Ga) 2.75 5.07 4.35 4.01 4.68 0.31", "O 141 (InGa2, was In2Ga2) 2.80 -3.09 -4.39 -4.18 -4.50 0.69", "In 6 (5 O, was 6 O) 2.86 -276 -156 -155 -164 0.29", "O 117 (Ga2Zn2, was GaZn2) 2.87 3.67 -3.61 -3.43 -3.74 0.50", "O 138 (In2Ga2, was In3Ga) 2.98 3.07 2.70 2.56 2.82 0.18", "O 155 (In2Ga2) 3.05 3.35 3.09 2.87 3.29 0.40", "O 171 (In2GaZn) 3.06 2.39 2.85 2.75 2.92 0.61", "O 144 (In2Ga) 3.09 5.07 4.93 4.40 5.23 0.61", "Ga 29 (4 O, was 5 O) 3.16 -13.3 -10.6 -10.6 -10.8 0.98", "O 105 (In2GaZn) 3.25 -1.65 -3.31 -3.19 -3.53 0.52", "O 72 (In3, was In3Zn) 3.38 -2.43 5.95 5.47 6.28 0.38", "O 114 (In2GaZn, was InGaZn) 3.40 4.37 3.34 3.10 3.56 0.67", "Zn 62 (5 O, was 4 O) 3.43 14.9 -23.4 -23.7 -24.2 0.65", "O 159 (InGa2) 3.50 5.33 5.99 5.68 6.14 0.09", "Ga 46 (5 O, was 4 O) 3.69 -19.6 -25.1 -25.3 -26.1 0.89", "Ga 30 (5 O, was 4 O) 3.73 16.5 17.1 17.5 17.8 0.51", "In 12 (6 O) 3.84 -254 -258 -257 -272 0.29", "O 121 (In3) 3.91 5.28 4.56 4.24 4.80 0.54", "O 115 (InGa2) 3.92 4.91 4.54 4.25 4.73 0.27", "Ga 35 (5 O) 3.92 17.5 15.2 15.4 15.7 0.25", "In 11 (6 O) 3.92 -188 -135 -133 -142 0.62", "Ga 53 (4 O) 3.94 16.9 -11.9 -11.8 -12.2 0.90"]}, "run_times": ["r²SCAN ground state, with core levels and field gradients, in VASP, 2 runs (174 atoms): 685 to 723 s each on 16 vCPUs (AMD EPYC, Intel Xeon).", "LAK ground state, with core levels and field gradients, in VASP (174 atoms): 799 s on 16 vCPUs (AMD EPYC).", "HSE06 ground state, with core levels and field gradients, in VASP (174 atoms): 3,710 s on 16 vCPUs (AMD EPYC)."]}